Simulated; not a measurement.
{"formula": "V2Se", "space_group": "C2/m", "property": "electric field gradients and quadrupole couplings", "method": {"name": "r²SCAN", "program": "dft", "known_error": "In our tests on 74 crystals, none a known magnet or with a U, 83 quadrupole couplings lay typically 10% from the measured ones, but small ones can be far off, and in four salts with nearly degenerate d orbitals Fe's Mössbauer splittings were mostly 1.6 to 3 times too large."}, "notes": ["The gradients are for atoms at rest. Vzz is the tensor's principal value of largest size. A coupling is the size of eQVzz/h, for the isotope's tabulated quadrupole moment Q (Stone, IAEA, INDC(NDS)-0833, 2021). A site's number counts its element's sites in the structure's order.", "The gradients are those of the magnetic state, whose order, uneven filling of the orbitals or slight distortion can give a site a gradient or an asymmetry that the structure's symmetry forbids. Where it makes a site's atoms differ, the largest is given. An NQR line leaves out the hyperfine field of that order, which would split it.", "The remaining notes are on the crystal's structure and ground state.", "r²SCAN can give a metal moments that are too large, or that the real one lacks, and can choose the wrong order.", "r²SCAN's large moments on V made several metals' volumes over 5% too large in our tests."], "caution": "Some of these results are doubtful; see the notes after them.", "structure": {"cell": {"a": 13.33, "b": 3.294, "c": 8.713, "beta": 86.57}, "sites": [["V", "4i", 0.0834, 0, 0.0871], ["V", "4i", 0.2104, 0, 0.3618], ["V", "4i", 0.2618, 0, 0.883], ["V", "4i", 0.4099, 0, 0.1451], ["Se", "4i", 0.1489, 0, 0.6435], ["Se", "4i", 0.4278, 0, 0.6973]], "relaxed_in": "r²SCAN", "starting_structure": "a calculated one from the Alexandria database"}, "values": {"sites": {"V1": {"Vzz_1e21_V_per_m2": -3.28, "asymmetry": 0.13, "Vzz_axis": "at 84° to its shortest bond (to Se)", "isotope": "51V", "quadrupole_coupling_size_MHz": 4.12, "highest_NQR_line_MHz": 0.881}, "V2": {"Vzz_1e21_V_per_m2": 2.64, "asymmetry": 0.77, "Vzz_axis": "along b", "isotope": "51V", "quadrupole_coupling_size_MHz": 3.31, "highest_NQR_line_MHz": 0.665}, "V3": {"Vzz_1e21_V_per_m2": -2.37, "asymmetry": 0.61, "Vzz_axis": "along b", "isotope": "51V", "quadrupole_coupling_size_MHz": 2.98, "highest_NQR_line_MHz": 0.614}, "V4": {"Vzz_1e21_V_per_m2": -0.32, "asymmetry": 0.16, "Vzz_axis": "towards a neighbouring Se", "isotope": "51V", "quadrupole_coupling_size_MHz": 0.399, "highest_NQR_line_MHz": 0.085}, "Se1": {"Vzz_1e21_V_per_m2": 4.04, "asymmetry": 0.12}, "Se2": {"Vzz_1e21_V_per_m2": 4.2, "asymmetry": 0.31}}}, "ground_state": {"method": "r²SCAN", "program": "dft", "energy_above_hull_meV_per_atom": 115, "magnetic_order": "antiferromagnetic"}, "notes_on_the_results": {"notes": ["By Löwdin's projections, V1's d orbitals hold 3.96 electrons, and dxy + dx²−y² − (dxz + dyz)/2 − dz² is −0.11, with z along the axis of Vzz; V2's d orbitals hold 4.03 electrons, and dxy + dx²−y² − (dxz + dyz)/2 − dz² is +0.14, with z along the axis of Vzz; V3's d orbitals hold 3.99 electrons, and dxy + dx²−y² − (dxz + dyz)/2 − dz² is −0.05, with z along the axis of Vzz. These counts move charge from anions to cations, so they compare only between sites with like neighbours, and to about 0.03 electron. A positive imbalance makes Vzz more positive, but uneven p orbitals, which aren't counted, often outweigh it.", "At Se1 and Se2, a coarser mesh of k-points may change the gradient by up to a quarter, or by 0.04 × 10²¹ V/m² where it is small."]}, "run_times": {"this_property": ["r²SCAN single point with electric field gradients, 2 runs (24 atoms, spin-polarised): 2.8 min (240 k-points) and 7.8 min (540 k-points) on 16 vCPUs (AMD EPYC).", "r²SCAN single point (24 atoms, 240 k-points, spin-polarised): 4.7 min on 16 vCPUs (AMD EPYC).", "Together these used 4.1 vCPU-hours."]}}